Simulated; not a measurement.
{"formula": "Al2Se2S", "space_group": "C2/m", "property": "spin–orbit splittings at the band edges", "method": {"name": "r²SCAN with spin–orbit coupling", "program": "dft", "known_error": "In our tests on 11 semiconductors with no atom heavier than tellurium, r²SCAN's split-off energies were typically 5% under the measured ones (in Carrier and Wei, arXiv:cond-mat/0403409), while its gaps are usually too narrow, and its spin splittings have had only one test against measurement (Sakano et al., arXiv:1205.3005)."}, "notes": ["The bands, and so the gap, were made self-consistent with spin–orbit coupling, with no atom moved.", "The crystal has an inversion, which with time reversal keeps every level twofold, so no band's spins are split.", "Coordinates of k are in the reciprocal axes of the conventional cell.", "The remaining notes are on the crystal's structure and ground state.", "The gap in r²SCAN+rVV10 is typically 20 to 30% too narrow, by our tests."], "structure": {"cell": {"a": 19.675, "b": 3.666, "c": 6.293, "beta": 89.26}, "sites": [["Al", "4i", 0.1229, 0, 0.4085], ["Al", "4i", 0.333, 0, 0.0154], ["Se", "4i", 0.1133, 0, 0.7786], ["Se", "4i", 0.4343, 0, 0.7489], ["S", "4i", 0.2192, 0, 0.1977]], "relaxed_in": "r²SCAN+rVV10", "starting_structure": "a calculated one from the Alexandria database"}, "values": {"r²SCAN_gap_without_the_coupling_eV": 2.39, "r²SCAN_gap_with_the_coupling_eV": 2.38, "valence_top_at": "near k = (0.01, 0.07, 0.5)", "conduction_bottom_at": "near k = (0.71, 0, −0.28)", "valence_spin_splitting_meV": 0, "valence_spin_splitting_coefficient_α_eV_Å": 0, "conduction_spin_splitting_meV": 0, "conduction_spin_splitting_coefficient_α_eV_Å": 0}, "ground_state": {"method": "r²SCAN+rVV10", "program": "dft", "energy_above_hull_meV_per_atom": 58, "magnetic_order": "none"}, "notes_on_the_results": {"notes": ["Without the coupling, neither edge is a threefold level that lies clear of the other bands, so no split-off energy is given."]}, "run_times": {"this_property": ["r²SCAN single point, 2 runs (10 atoms): 8 s (40 k-points) and 13 s (160 k-points) on 4 vCPUs.", "r²SCAN single point with band energies (10 atoms, 40 k-points, bands at 100 k-points): 6 s on 16 vCPUs (Intel Xeon).", "r²SCAN single point with band energies, 3 runs (10 atoms, 40 k-points): from 7 s (bands at 29 k-points) to 9 s (bands at 30 k-points) on 4 vCPUs (AMD EPYC), summing to 24 s.", "r²SCAN+SOC single point with band energies (10 atoms, 40 k-points, with a search for the band edges over many further k-points): 14 s on 16 vCPUs (AMD EPYC).", "Together these used 8.3 vCPU-minutes."]}}